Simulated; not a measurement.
{"formula": "CuSeF", "space_group": "P2/m", "property": "relaxed structure and formation energy", "method": {"name": "r²SCAN", "program": "dft", "known_error": "On oxides and halides in our tests, it missed measured formation enthalpies by 0.07 eV per atom and volumes by 1% on average. Its competing phases and elements may have used any of our builds. Put on one zero, their energies agreed within 0.13 meV per atom in nine of ten, but about one magnetic run in fifty ended in another state."}, "notes": ["A learned potential took the relaxation's first steps, and DFT finished it. No distortion of lower symmetry was looked for, except any that an order of spins or orbitals brings, so the crystal may be unstable against one.", "The hull is built from a list of measured and predicted phases of these elements, in the same method. Most of those were relaxed by a learned potential and then loosely by DFT, which in a few left the potential's cell as it was.", "In our tests the cohesive energies of 22 transition metals missed by 0.4 eV per atom on average, and a compound carries its elements' errors in proportion.", "The states at the Fermi level are averaged over about 0.1 eV.", "A label such as Cu1 counts that element's sites, in the structure's order.", "The formation energy is relative to fcc Cu, trigonal Se and F₂ molecules.", "Without a U, r²SCAN can turn an insulating oxide or halide with moments into a metal."], "caution": "Some of these results are doubtful; see the notes after them.", "structure": {"cell": {"a": 4.981, "b": 3.397, "c": 5.677, "beta": 104.9}, "sites": [["Cu", "1a", 0, 0, 0], ["Cu", "1h", 0.5, 0.5, 0.5], ["Se", "2m", 0.2024, 0, 0.6503], ["F", "2n", 0.2501, 0.5, 0.1606]], "relaxed_in": "r²SCAN", "before_relaxation": {"source": "a calculated one from the Open Quantum Materials Database", "space_group": "P2/m", "cell": {"a": 4.703, "b": 3.44, "c": 5.756, "beta": 100.8}, "sites": [["Cu", "1a", 0, 0, 0], ["Cu", "1h", 0.5, 0.5, 0.5], ["Se", "2m", 0.2118, 0, 0.6439], ["F", "2n", 0.2504, 0.5, 0.1425]]}}, "values": {"formation_energy_eV_per_atom": -0.893, "energy_above_hull_meV_per_atom": 91, "cohesive_energy_eV_per_atom": 3.33, "band_gap_eV": 0.0, "states_at_fermi_level_per_eV_per_atom": 0.41, "unenhanced_sommerfeld_coefficient_mJ_per_K2_per_mol_of_atoms": 0.97, "density_g_per_cm3": 5.78, "volume_Å3_per_atom": 15.47, "magnetic_order": "antiferromagnetic", "kind_of_order_is_decided_in_this_method": false, "net_moment_μB_per_formula_unit": 0.0, "dimensions_of_bonding": 3, "is_polar": false, "nearest_neighbours_Å": {"Cu–F": 2.01, "Se–Se": 2.28}, "neighbours": {"Cu1": "4 F at 2.16 Å and 2 Se at 2.45 Å [CuF₄Se₂ octahedron, angles 77 to 103°]", "Cu2": "2 F at 2.01 Å (180° apart) and 4 Se at 2.54 Å [CuF₂Se₄ octahedron, angles 84 to 96°]", "Se": "1 Se at 2.28 Å and 3 Cu (1 at 2.45 and 2 at 2.54 Å)", "F": "3 Cu (1 at 2.01 and 2 at 2.16 Å)"}, "shortest_distances_of_other_pairs_Å": {"Cu–Cu": 3.4}, "lowest_mixture_of_other_formulas": [{"formula": "CuF2", "space_group": "P2_1/c", "share_of_atoms": 0.5, "formation_energy_eV_per_atom": -1.833, "structure_is_from": "the Materials Project"}, {"formula": "CuSe", "space_group": "P-3m1", "share_of_atoms": 0.333, "formation_energy_eV_per_atom": -0.203, "structure_is_from": "our own calculations"}, {"formula": "Se", "share_of_atoms": 0.167}], "energy_above_that_mixture_meV_per_atom": 91}, "notes_on_the_results": {"notes": ["Through its 2 Se and 4 F, Cu1 shares edges with 2 Cu, and corners with 8 Cu (Cu–F/Se–Cu 124 to 132°). Through its 4 Se and 2 F, Cu2 shares edges with 2 Cu, and corners with 8 Cu (Cu–F/Se–Cu 124 to 132°).", "Another structure of this formula, one from Alexandria in space group C2/m, lies 13 meV per atom below the crystal. That structure has a formation energy of −0.906 eV per atom and 16.5 Å³ per atom, and is listed with 6 atoms in its primitive cell. On its own mesh of k-points, that structure's gap is zero in r²SCAN (a full calculation may find another magnetic order, and a gap that differs by about 1 eV).", "The magnetic order is undecided, since the lowest states are too close to rank with confidence. DFT often gives a metal weak moments that the real one lacks, so this one's may not be real."]}, "run_times": {"relaxation_and_ground_state": ["The learned potential PET-MAD, first guess at the structure, which DFT may not use (6 atoms): 13 s on 4 vCPUs (AMD EPYC).", "r²SCAN single point (6 atoms, 100 k-points, spin-polarised): 22 s on 4 vCPUs (AMD EPYC).", "r²SCAN relaxation, 2 runs (6 atoms, 420 k-points, spin-polarised, 9 steps): 23 to 30 s each on 16 vCPUs (AMD EPYC).", "r²SCAN single point, 7 runs (6 atoms): from 9 s (480 k-points, light settings) to 22 s (960 k-points) on 4 vCPUs (AMD EPYC), summing to 1.7 min.", "r²SCAN single point, 7 runs (12 atoms, spin-polarised): from 11 s (240 k-points, light settings) to 35 s (480 k-points) on 16 vCPUs (AMD EPYC), summing to 2.0 min.", "r²SCAN single point with band energies (12 atoms, 480 k-points, bands at 584 k-points, spin-polarised): 63 s on 16 vCPUs (AMD EPYC).", "Together these used 72 vCPU-minutes."]}}